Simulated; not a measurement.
{"formula": "Sc6Pd5Pt", "space_group": "Immm", "property": "optical response and colour of a metal", "method": {"name": "r²SCAN", "program": "dft", "known_error": "In our tests on 21 metals, its reflectance near 633 nm missed the measured one by 4 percentage points in the median, but by 19 to 28 in copper, TiN and AuAl₂, and in an earlier test by 38 in VN."}, "notes": ["The spectrum is that of independent particles, without local fields or spin–orbit coupling. The free electrons' damping isn't calculated, but taken as 0.1 eV. The transitions between bands are smeared by 0.1 eV, and their lifetimes, which would smooth peaks and dips, are left out.", "A reflectance is a flat surface's at normal incidence, and the colour is that of its mirror reflection in daylight. They and ε are means over polarisations. The film is free-standing and has that mean ε, and the sunlight is AM1.5G. The sphere is far smaller than the wavelength, and a value for a range is a mean over photon energy. The dip is the lowest clear local minimum from 390 to 750 nm, and its place is only rough.", "The lowest plasmon is taken as the first energy at which ε₁ rises through zero with an ε₂ under 2, or under 5 if that zero is sharp. The strongest peak of energy loss can lie far higher. Over 8 eV ε₁ often grazes zero, so the plasmon can be many eV wide, and another zero could have counted. Its energy hasn't been tested against measurement."], "structure": {"cell": {"a": 4.653, "b": 6.587, "c": 13.963}, "sites": [["Sc", "4g", 0, 0.2523, 0], ["Sc", "8l", 0, 0.2489, 0.3344], ["Pd", "2b", 0, 0.5, 0.5], ["Pd", "4i", 0, 0, 0.1665], ["Pd", "4j", 0.5, 0, 0.3315], ["Pt", "2c", 0.5, 0.5, 0]], "relaxed_in": "r²SCAN", "starting_structure": "a calculated one from the Alexandria database"}, "values": {"unscreened_plasma_energy_of_free_electrons_eV": 5.73, "least_unscreened_plasma_energy_over_polarisations_eV": 5.38, "polarisation_of_plasmon_and_onset": "along b", "lowest_plasmon_eV": 10.78, "interband_onset_eV": null, "reflectance_percent": {"450 nm": 20, "550 nm": 41, "633 nm": 60, "650 nm": 63}, "permittivity_at_633_nm": {"ε1": -5.4, "ε2": 5.5}, "dip_in_reflectance": {"wavelength_nm": 440, "reflectance_percent": 19}, "interband_ε2": {"0.5 eV": 21, "0.75 eV": 12, "1 eV": 15, "1.25 eV": 9.4, "1.5 eV": 6.9, "2 eV": 4.9, "3 eV": 3.9, "5 eV": 15}, "plasmonic_quality_−ε1/ε2_at_633_nm": 0.98, "colour_CIELAB": {"L*": 72, "a*": 7, "b*": 29, "C*": 30}, "sunlight_absorbed_by_an_opaque_piece_percent": 37, "daylight_through_a_10_nm_film_percent": 59, "width_of_hyperbolic_range_eV": 0.0, "absorption_of_a_small_sphere_in_water_um2_per_um3": {"400 to 700 nm": 32, "700 to 1350 nm": 6.1}, "mean_interband_ε2_from_800_to_2500_nm": 12}, "ground_state": {"method": "r²SCAN", "program": "dft", "energy_above_hull_meV_per_atom": 0, "magnetic_order": "none"}, "notes_on_the_results": {"notes": ["The free electrons' plasma energy is 5.73 eV (5.8 along a, 6.0 along b and 5.4 along c). The plasmon is given for light polarised along b, where the crystal conducts best. That polarisation's ε₁ first rises through zero at 2.58 eV, but with an ε₂ of 4.6 that is too damped to count as a plasmon. With such a loss a zero counts only if its width is under a fifth of its energy, and this one's width is 1.63 eV. The lowest zero that is sharp, or has little loss, is the plasmon at 10.78 eV.", "Up to 8 eV, the mean ε₂ of the transitions between bands has a local peak of 19 at 4.7 eV. For light polarised along b, the ε₂ of the transitions between bands is already over 1 at 0.3 eV, the lowest energy that is looked at, so no onset is given. A clear window, in which it stays under 1 just above the plasmon, is looked for only where the plasmon lies under 5 eV.", "Between 0.5 and 5 eV, a small sphere of it in water absorbs with its most prominent peak at 2.15 eV, where its cross-section for each volume is 44 μm² per μm³ and ε is −2.8 + 5.1i. The sphere's plasmon needs ε₁ near −3.5 and a small ε₂."]}, "run_times": {"this_property": ["r²SCAN single point with independent-particle optics (12 atoms, 320 k-points, 160-point k-mesh for the optics, 213 bands, k·p interpolation between the k-points): 4.5 min on 4 vCPUs (AMD EPYC)."]}}